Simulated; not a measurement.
{"formula": "LiY2OsO6", "space_group": "P2_1/c", "property": "Mössbauer parameters", "of": {"nucleus": "189Os"}, "method": {"name": "r²SCAN", "program": "dft", "known_error": "These runs use the DFT code's usual PAW data, as the ground state did."}, "notes": ["The parameters are for atoms at rest. Velocities are for the γ ray of 36.2 keV. The coupling is eQVzz, for the ground level's tabulated quadrupole moment Q of +860 mb (Stone, IAEA, INDC(NDS)-0833, 2021).", "The hyperfine field rests on the calculated magnetic order, leaves out its orbital and dipolar parts, which can be as large, and isn't given as a value. It has hardly been tested at this nucleus, and may be several times off.", "The isomer shift is against a source of ¹⁸⁹Ir, from the density at the nucleus by a straight line that is fitted to the measured shifts of 5 sites. So few sites, none of them in an alloy, make the known error itself unsure, and three of them are complex ions, which we calculated in salts of our own choice. We haven't compared this nucleus's calculated couplings with measured ones.", "Spin–orbit coupling is left out, which can move the gradients at and beside Os. In our tests it moved some heavy elements' by next to nothing, and Bi's in Bi₂Se₃ by over half.", "The gradients are those of the magnetic state, whose order, uneven filling of the orbitals or slight distortion can give a site a gradient or an asymmetry that the structure's symmetry forbids.", "The gradient at Os depends on how its open d shell is filled, which spin–orbit coupling, left out here, can change. In our tests on four salts of Fe with nearly degenerate d orbitals, the splittings were mostly 1.6 to 3 times too large.", "A range runs over a site's atoms, which the magnetic state makes differ.", "The remaining notes are on the crystal's structure and ground state.", "A non-collinear magnetic order, of which none was calculated, may be lower.", "With spin–orbit coupling a gap in r²SCAN is usually too narrow, so it needn't be nearer the real one than the gap without.", "The magnetic orders were compared without spin–orbit coupling, which is strong on Os, and can change which is lowest.", "r²SCAN can choose the wrong magnetic order, or give one to a crystal that really has none."], "caution": "The crystal's structure or ground state is in some doubt; see the notes after the results.", "structure": {"cell": {"a": 5.278, "b": 5.688, "c": 9.164, "beta": 124.12}, "sites": [["Li", "2a", 0, 0, 0], ["Y", "4e", 0.2256, 0.0774, 0.7475], ["Os", "2d", 0.5, 0, 0.5], ["O", "4e", 0.1404, 0.1817, 0.4448], ["O", "4e", 0.2623, 0.706, 0.4359], ["O", "4e", 0.3761, 0.0455, 0.2563]], "relaxed_in": "r²SCAN", "starting_structure": "a calculated one from the Open Quantum Materials Database"}, "values": {"sites": {"Os": {"isomer_shift_mm_per_s": -0.22, "quadrupole_coupling_mm_per_s": 2.37, "Vzz_1e21_V_per_m2": 3.33, "asymmetry": {"from": 0.73, "to": 0.75}, "Vzz_axis": "at 80° to its shortest bond (to O)", "contact_hyperfine_field_T": null}}}, "ground_state": {"method": "r²SCAN", "program": "dft", "energy_above_hull_meV_per_atom": 0, "magnetic_order": "antiferromagnetic"}, "notes_on_the_results": {"notes": ["At Os the calculation gives a contact hyperfine field of size 102.7 T.", "By Löwdin's projections in the DFT code, Os's d orbitals hold 5.75 electrons, and dxy + dx²−y² − (dxz + dyz)/2 − dz² is 0.00, with z along the axis of Vzz. These counts move charge from anions to cations, so they compare only between sites with like neighbours, and to about 0.03 electron. A positive imbalance makes Vzz more positive, but uneven p orbitals, which aren't counted, often outweigh it.", "The remaining notes are on the crystal's structure and ground state.", "The ground state's band edges weren't searched for again with spin–orbit coupling, so its gap with that may be too wide.", "Without a U, the gap in r²SCAN of a compound with moments on an open d shell can be several times too narrow."]}, "run_times": {"this_property": ["r²SCAN single point with electric field gradients (40 atoms, 96 k-points, spin-polarised): 83 s on 16 vCPUs (Intel Xeon).", "r²SCAN single point (40 atoms, 96 k-points, spin-polarised): 1.8 min on 16 vCPUs (Intel Xeon).", "Together these used 50 vCPU-minutes."]}}